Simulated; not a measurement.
{"formula": "Bi2InNbO7", "space_group": "Imma", "property": "orbital make-up of the electronic states", "method": {"name": "r²SCAN, with Löwdin's projections of the states", "program": "our DFT code", "known_error": "In our tests on 61 crystals, our DFT code and VASP agreed within 0.05 eV on a centre and 1 point on a share nine times in ten, but another choice of orbitals often changes a share by 10 to 60% of itself, and typically moves a centre by 0.1 eV, or by 0.3 for an early metal's d and 0.7 for a metal's p."}, "notes": ["Our DFT code projects the states on free atoms' orbitals, made orthogonal by Löwdin's method, and our own script averages over energy, so counts and shares are approximate.", "A shell's centre is the mean energy of the middle 80% of its filled states, over all its element's atoms, and its marks are the means around their 10% and 90% points. Its count includes its share of the bonds, so a formally empty shell has one too.", "What a shell has below the lowest energy that is counted, as in the 2s bands of N, O and F, is left out, so its count can be short.", "Energies are from the valence-band top, and states are counted down to −12 eV, or −17 for Bi 6s and In 5s. A shell may have gaps between its marks, so its centre is a mean and needn't be a level. Weight in a distant band can pull a mark far out, and the centre too.", "The shares of the highest filled and the lowest empty state are means over any states that are degenerate with them. Those within 0.3 eV can differ, since a flatter band nearby can outweigh that state.", "The rest of the states lies in shells that aren't named, such as most elements' outer s, or in no orbital, as between the atoms. Most metals' empty p shells aren't projected on, so their neighbours' counts and shares take in part of that weight.", "These states are calculated without spin–orbit coupling, which would split Bi 6p and In 5p.", "The remaining notes are on the crystal's structure and ground state.", "The gap of an oxide of Zn, Cd, In or tetravalent Sn in r²SCAN is often half the real one.", "With spin–orbit coupling a gap in r²SCAN is usually too narrow, so it needn't be nearer the real one than the gap without."], "values": {"filled_shells": {"Bi 6s": {"electrons_per_atom": 1.8, "centre_eV": -8.36, "lower_mark_eV": -9.9, "upper_mark_eV": -0.6}, "Bi 6p": {"electrons_per_atom": 1.2, "centre_eV": -3.8, "lower_mark_eV": -5.1, "upper_mark_eV": -2.0}, "In 5s": {"electrons_per_atom": 0.5, "centre_eV": -4.89, "lower_mark_eV": -5.7, "upper_mark_eV": -2.8}, "In 5p": {"electrons_per_atom": 0.7, "centre_eV": -3.32, "lower_mark_eV": -5.1, "upper_mark_eV": -1.6}, "Nb 4d": {"electrons_per_atom": 2.5, "centre_eV": -4.08, "lower_mark_eV": -5.6, "upper_mark_eV": -1.9}, "O 2p": {"electrons_per_atom": 4.9, "centre_eV": -2.52, "lower_mark_eV": -5.0, "upper_mark_eV": -0.6}}, "shares_within_0.3_eV_of_the_valence_band_top_percent": {"O 2p": 80, "Bi 6s": 16, "Nb 4d": 1, "Bi 6p": 1, "the rest": 2}, "shares_within_0.3_eV_of_the_conduction_band_bottom_percent": {"Bi 6p": 50, "Nb 4d": 32, "O 2p": 9, "In 5p": 2, "In 5s": 1, "the rest": 7}, "shares_of_the_highest_filled_state_percent": {"O 2p": 82, "Bi 6s": 16, "the rest": 2}, "shares_of_the_lowest_empty_state_percent": {"Bi 6p": 59, "Nb 4d": 24, "O 2p": 6, "In 5p": 3, "the rest": 8}}, "structure": {"cell": {"a": 7.479, "b": 7.578, "c": 10.682}, "sites": [["Bi", "4a", 0, 0, 0], ["Bi", "4c", 0.25, 0.25, 0.25], ["In", "4d", 0.25, 0.25, 0.75], ["Nb", "4b", 0, 0, 0.5], ["O", "4e", 0, 0.25, 0.1295], ["O", "4e", 0, 0.25, 0.4518], ["O", "4e", 0, 0.25, 0.8492], ["O", "16j", 0.1955, 0.0259, 0.6256]], "relaxed_in": "r²SCAN", "starting_structure": "a calculated one from the Materials Project"}, "ground_state": {"method": "r²SCAN", "program": "our DFT code", "energy_above_hull_meV_per_atom": 58, "magnetic_order": "none"}, "run_times": {"this_property": ["Our DFT code, r²SCAN single point with density of states (22 atoms, 5×5×5 k-mesh, 11×11×11 k-mesh for the density of states): 52 s on 16 vCPUs (AMD EPYC)."]}}